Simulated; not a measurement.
{"formula": "Tl2ScNpSe4", "space_group": "P2/m", "property": "refractive index and optical absorption", "method": {"name": "r²SCAN+rVV10 by independent particles, moved to HSE06's gap, without excitons, local fields, phonons or spin–orbit coupling", "program": "dft", "known_error": "In our test on PbTe, whose gap spin–orbit coupling nearly closes, this method falsely made it a solar cell of 28% efficiency."}, "notes": ["In a magnet one shift for all transitions is crude, and those within an ion's own shell, which colour many such crystals, are missing. With Tl and Np, spin–orbit coupling could lower the edge by anything from almost nothing to about 1.2 eV, and no value from this spectrum is corrected for that. If p, d or f levels of Tl and Np form a band edge, spin–orbit coupling mixes them, which can brighten a weak or forbidden transition, though not one that parity forbids, and can shrink the spread between polarisations. r²SCAN+rVV10 misplaces the f levels of Np, so the transitions from or to them are unreliable.", "Spin–orbit coupling, which is left out, splits a partly filled f shell, and may change the gap and this spectrum markedly.", "The onsets share the error of HSE06's gap. We have no test on such magnets, and in our tests on four magnetic dioxides of actinides HSE06 missed the measured gap by 0.3 eV on average.", "The remaining notes are on the crystal's structure and ground state.", "A partly filled 5f shell has several states in r²SCAN, and a calculation can end in one that is up to 0.1 eV per atom above the lowest, with another gap and another ranking of the magnetic orders.", "The ground state's moments on neptunium are the spins alone, without the orbital moments that spin–orbit coupling brings. The real moments on neptunium, and their order, may be quite different, or they may vanish.", "r²SCAN puts the filled 5f levels of neptunium too high and the empty ones too low, so the real gap may be much wider than r²SCAN's.", "With spin–orbit coupling a gap in r²SCAN+rVV10 is usually too narrow, so it needn't be nearer the real one than the gap without.", "r²SCAN+rVV10 can choose the wrong magnetic order, or give one to a crystal that really has none."], "caution": "Some of these results are doubtful; see the notes after them.", "values": {"refractive_index_at_long_wavelengths": 2.93, "electronic_permittivity": 8.61, "refractive_index_at_589_nm": 3.07, "refractive_index_at_589_nm_by_polarisation": {"along b": 3.06, "nearly perpendicular to the bc plane": 3.0, "at 6° from c": 3.29}, "birefringence_at_long_wavelengths": 0.14, "birefringence_at_589_nm": 0.29, "abbe_number": null, "onset_of_direct_absorption_at_1_per_μm_eV": 1.33, "onset_above_band_gap_eV": 0.14, "onset_of_direct_absorption_at_10_per_μm_eV": 1.91, "direct_absorption_at_589_nm_per_μm": 16, "efficiency_of_an_ideal_solar_cell_0.5_μm_thick_by_direct_absorption_percent": 28.0}, "structure": {"cell": {"a": 7.099, "b": 4.092, "c": 8.027, "beta": 106.97}, "sites": [["Tl", "1a", 0, 0, 0], ["Tl", "1e", 0.5, 0.5, 0], ["Sc", "1f", 0, 0.5, 0.5], ["Np", "1g", 0.5, 0, 0.5], ["Se", "2m", 0.2172, 0, 0.6994], ["Se", "2n", 0.2475, 0.5, 0.293]], "relaxed_in": "r²SCAN+rVV10", "starting_structure": "a calculated one from the Alexandria database"}, "ground_state": {"method": "r²SCAN+rVV10", "program": "dft", "energy_above_hull_meV_per_atom": 20, "magnetic_order": "antiferromagnetic", "kind_of_order_is_decided_in_this_method": false}, "notes_on_the_results": {"notes": ["Spin–orbit coupling takes much of r²SCAN+rVV10's gap, so this spectrum, which lacks it, may be far from the real one.", "Every transition is moved up by 0.65 eV, which makes the least direct gap 1.33 eV, as in HSE06. The band gap in HSE06 is 1.18 eV, and without phonons nothing is absorbed between the two.", "The transition across r²SCAN+rVV10's least direct gap is weak: its Kane energy 2|p|²/m is 0.37 eV, as a mean over polarisations. The first transition at that point whose mean Kane energy is 1 eV or more lies 2.34 eV higher.", "Some polarisation reaches 1 per μm at 1.33 eV, and at 1.86 eV all of them do, a spread of 0.54 eV. The first polarisation lies along b and the last along c, 90° apart.", "Up to 8 eV, the mean ε₂, smoothed by 0.1 eV, has peaks of 4.4 at 2.1 eV and 13 at 4.7 eV.", "Light of 589 nm lies above the direct gap, so the index there is the real part of a complex one, which we haven't tested and which can change fast with the wavelength. The mean index doesn't rise from 656 nm to 486, where it is 3.50 and 2.92, so it has no Abbe number.", "Sunlight (AM1.5G) offers 40.7 mA/cm² above the band gap of 1.18 eV, of which a film 500 nm thick on a mirror, with no reflection at its front, absorbs 34.3 by direct transitions. With only the radiative loss of a perfect absorber with that gap, a film's efficiency would be 28.0%.", "The remaining notes are on the crystal's structure and ground state.", "The magnetic order is undecided, since the lowest states are too close to rank with confidence.", "The gap depends on the order: in r²SCAN+rVV10 and on the same k-points, another state, with a net moment of 4.0 μB per formula unit, has a gap that is 0.06 eV narrower."]}, "run_times": {"this_property": ["HSE06 single point with band energies, 2 runs (16 atoms, 18 k-points, bands at 8 k-points, spin-polarised): 16 to 17 min each on 16 vCPUs (Intel Xeon).", "PBEsol+U single point, 2 runs (16 atoms, 6 k-points, spin-polarised): 28 s to 2.4 min each on 4 vCPUs (Intel Xeon).", "PBEsol+U search for the lowest filling of the orbitals (16 atoms, 6 k-points, spin-polarised, light settings): 1.8 min on 4 vCPUs (Intel Xeon).", "r²SCAN+rVV10 single point with independent-particle optics, 2 runs (16 atoms, 100 k-points, spin-polarised): 2.3 min (1 k-point for the optics, 59 empty bands) and 35 min (114 empty bands, k·p interpolation between the k-points) on 16 vCPUs (Intel Xeon).", "Together these used 19 vCPU-hours."]}}